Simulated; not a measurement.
{"formula": "ZrCo4Ge6", "space_group": "I-42m", "property": "magnetic ground state among collinear orders", "method": {"name": "r²SCAN", "program": "dft", "known_error": "On metals of V to Ni other than oxides and halides in our tests, it told rightly whether a magnet has a net moment or is an antiferromagnet in 82 of 96, made strong magnets' net moments 14% too large on average, and gave moments to 13 of 22 that have no magnetic order. Its competing phases and elements may have used any of our builds. Put on one zero, their energies agreed within 0.13 meV per atom in nine of ten, but about one magnetic run in fifty ended in another state."}, "notes": ["The moments are spins alone, and a site's is that within a sphere whose radius is about 0.4 of its atom's shortest bond.", "The polarisation is averaged over about 0.1 eV.", "Moments that are too large can reverse the polarisation's sign, as they do in iron.", "r²SCAN puts the magnetic metals Cr, Fe and Co too low in energy beside many of their compounds, so one that has been made can seem unstable, most of all where that element is among its competing phases.", "In our tests r²SCAN made most magnetic metals' net moments too large, a few by over half. A weak moment can be several times too large, and even a large one may not be real."], "caution": "Some of these results are doubtful; see the notes after them.", "structure": {"cell": {"a": 6.156, "c": 8.518}, "sites": [["Zr", "2a", 0, 0, 0], ["Co", "8i", 0.184, 0.184, 0.4216], ["Ge", "4c", 0, 0.5, 0], ["Ge", "8i", 0.1655, 0.1655, 0.7037]], "relaxed_in": "r²SCAN", "starting_structure": "a calculated one from the Alexandria database"}, "values": {"magnetic_order": "ferromagnetic", "kind_of_order_is_decided_in_this_method": false, "net_moment_μB_per_formula_unit": 1.21, "magnetisation_T": 0.088, "site_moments_μB": {"Zr": 0.14, "Co": 0.29}, "spin_polarisation_at_fermi_level_percent": 14, "list_of_orders": [{"order": "parallel spins", "energy_meV_per_magnetic_atom": 0}, {"order": "no moments", "energy_meV_per_magnetic_atom": 3.1}]}, "ground_state": {"method": "r²SCAN", "program": "dft", "energy_above_hull_meV_per_atom": 66}, "notes_on_the_results": {"notes": ["By their coarse meshes of k-points, the list's energies can be several meV off.", "The magnetic order is undecided, since the lowest states are too close to rank with confidence. One of them has no moments, and the values are for another. DFT often gives a metal weak moments that the real one lacks, so this one's may not be real.", "This is the lowest state found from eight collinear starts. The list's distances and energies, per Co, are from rougher runs with fewer k-points, on the structure relaxed from parallel spins. With the two compared states relaxed and with the full k-points, the best other state lies 2.8 meV per Co higher."]}}